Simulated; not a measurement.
{"formula": "C2O3F6", "space_group": "P-1", "property": "spin–orbit splittings at the band edges", "method": {"name": "r²SCAN with spin–orbit coupling", "program": "dft", "known_error": "In our tests on 11 semiconductors with no atom heavier than tellurium, r²SCAN's split-off energies were typically 5% under the measured ones (in Carrier and Wei, arXiv:cond-mat/0403409), while its gaps are usually too narrow, and its spin splittings have had only one test against measurement (Sakano et al., arXiv:1205.3005)."}, "notes": ["The bands, and so the gap, were made self-consistent with spin–orbit coupling, with no atom moved.", "The crystal has an inversion, which with time reversal keeps every level twofold, so no band's spins are split.", "Coordinates of k are in the reciprocal axes of the conventional cell.", "The remaining notes are on the crystal's structure and ground state.", "In a crystal of molecules, the gap in r²SCAN+rVV10 was typically 35 to 45% narrower than by G₀W₀ in our tests."], "values": {"r²SCAN_gap_without_the_coupling_eV": 5.49, "r²SCAN_gap_with_the_coupling_eV": 5.49, "valence_top_at": "zone-boundary point k = (0.5, 0.5, 0)", "conduction_bottom_at": "zone-boundary point k = (0.5, 0.5, 0.5)", "valence_spin_splitting_meV": 0, "valence_spin_splitting_coefficient_α_eV_Å": 0, "conduction_spin_splitting_meV": 0, "conduction_spin_splitting_coefficient_α_eV_Å": 0}, "structure": {"cell": {"a": 4.661, "b": 7.259, "c": 7.699, "alpha": 79.25, "beta": 85.58, "gamma": 83.98}, "sites": [["C", "2i", 0.0584, 0.2631, 0.3589], ["C", "2i", 0.3585, 0.2305, 0.8415], ["O", "2i", 0.0517, 0.4172, 0.2211], ["O", "2i", 0.2413, 0.5434, 0.8273], ["O", "2i", 0.375, 0.4041, 0.7306], ["F", "2i", 0.0405, 0.885, 0.6871], ["F", "2i", 0.0872, 0.1928, 0.8867], ["F", "2i", 0.095, 0.6986, 0.4973], ["F", "2i", 0.3343, 0.2251, 0.3927], ["F", "2i", 0.4887, 0.1072, 0.7482], ["F", "2i", 0.494, 0.2205, 0.9892]], "relaxed_in": "r²SCAN+rVV10", "starting_structure": "a measured one from the Crystallography Open Database"}, "ground_state": {"method": "r²SCAN+rVV10", "program": "dft", "energy_above_hull_meV_per_atom": 185, "magnetic_order": "none"}, "notes_on_the_results": {"notes": ["Without the coupling, neither edge is a threefold level that lies clear of the other bands, so no split-off energy is given.", "The remaining notes are on the crystal's structure and ground state.", "Its volume ends 9% smaller than in the measured structure from which it began. The calculation leaves out thermal and zero-point expansion."]}, "run_times": {"this_property": ["r²SCAN single point (22 atoms, 45 k-points): 11 s on 4 vCPUs (Intel Xeon).", "r²SCAN single point (22 atoms, 160 k-points): 14 s on 16 vCPUs (Intel Xeon).", "r²SCAN single point with band energies, 3 runs (22 atoms, 45 k-points): from 3 s (bands at 15 k-points) to 6 s (bands at 171 k-points) on 16 vCPUs (AMD EPYC), summing to 13 s.", "r²SCAN+SOC single point with band energies (22 atoms, 45 k-points, with a search for the band edges over many further k-points): 14 s on 16 vCPUs (Intel Xeon).", "Together these used 12 vCPU-minutes."]}}